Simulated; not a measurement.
{"formula": "MnRu2", "space_group": "Cm", "property": "electric field gradients and quadrupole couplings", "method": {"name": "r²SCAN", "program": "dft", "known_error": "In our tests on 74 crystals, none a known magnet or with a U, 83 quadrupole couplings lay typically 10% from the measured ones, but small ones can be far off, and in four salts with nearly degenerate d orbitals Fe's Mössbauer splittings were mostly 1.6 to 3 times too large."}, "notes": ["The gradients are for atoms at rest. Vzz is the tensor's principal value of largest size. A coupling is the size of eQVzz/h, for the isotope's tabulated quadrupole moment Q (Stone, IAEA, INDC(NDS)-0833, 2021). A site's number counts its element's sites in the structure's order.", "The gradients are those of the magnetic state, whose order, uneven filling of the orbitals or slight distortion can give a site a gradient or an asymmetry that the structure's symmetry forbids. Where it makes a site's atoms differ, the largest is given. An NQR line leaves out the hyperfine field of that order, which would split it.", "The remaining notes are on the crystal's structure and ground state.", "r²SCAN can give a metal moments that are too large, or that the real one lacks, and can choose the wrong order.", "r²SCAN's large moments on Mn made several metals' volumes over 5% too large in our tests."], "caution": "Some of these results are doubtful; see the notes after them.", "structure": {"cell": {"a": 9.712, "b": 2.713, "c": 6.316, "beta": 103.68}, "sites": [["Mn", "2a", 0, 0, 0], ["Mn", "2a", 0.3235, 0, 0.6575], ["Ru", "2a", 0.0508, 0, 0.6067], ["Ru", "2a", 0.3829, 0, 0.275], ["Ru", "2a", 0.6611, 0, 0.3313], ["Ru", "2a", 0.7191, 0, 0.9438]], "relaxed_in": "r²SCAN", "starting_structure": "a calculated one from the Alexandria database"}, "values": {"sites": {"Mn1": {"Vzz_1e21_V_per_m2": -2.54, "asymmetry": 0.72, "Vzz_axis": "at 39° to its shortest bond (to Ru)", "isotope": "55Mn", "quadrupole_coupling_size_MHz": 20.3, "highest_NQR_line_MHz": 5.62}, "Mn2": {"Vzz_1e21_V_per_m2": -2.55, "asymmetry": 0.32, "Vzz_axis": "at 40° to its shortest bond (to Ru)", "isotope": "55Mn", "quadrupole_coupling_size_MHz": 20.4, "highest_NQR_line_MHz": 5.99}, "Ru1": {"Vzz_1e21_V_per_m2": 0.85, "asymmetry": 0.18, "isotope": "101Ru", "quadrupole_coupling_size_MHz": 9.45, "highest_NQR_line_MHz": 2.82}, "Ru2": {"Vzz_1e21_V_per_m2": 1.0, "asymmetry": 0.84, "isotope": "101Ru", "quadrupole_coupling_size_MHz": 11.1, "highest_NQR_line_MHz": 3.01}, "Ru3": {"Vzz_1e21_V_per_m2": 3.03, "asymmetry": 0.73, "isotope": "101Ru", "quadrupole_coupling_size_MHz": 33.7, "highest_NQR_line_MHz": 9.33}, "Ru4": {"Vzz_1e21_V_per_m2": -2.15, "asymmetry": 0.83, "isotope": "101Ru", "quadrupole_coupling_size_MHz": 24.0, "highest_NQR_line_MHz": 6.51}}}, "ground_state": {"method": "r²SCAN", "program": "dft", "energy_above_hull_meV_per_atom": 58, "magnetic_order": "antiferromagnetic"}, "notes_on_the_results": {"notes": ["By Löwdin's projections, Mn1's d orbitals hold 5.59 electrons, and dxy + dx²−y² − (dxz + dyz)/2 − dz² is −0.01, with z along the axis of Vzz; Mn2's d orbitals hold 5.59 electrons, and dxy + dx²−y² − (dxz + dyz)/2 − dz² is −0.02, with z along the axis of Vzz. These counts move charge from anions to cations, so they compare only between sites with like neighbours, and to about 0.03 electron. A positive imbalance makes Vzz more positive, but uneven p orbitals, which aren't counted, often outweigh it.", "At Ru1, Ru2, Ru3 and Ru4, a coarser mesh of k-points may change the gradient by up to a quarter, or by 0.04 × 10²¹ V/m² where it is small.", "Where the asymmetry is near 1, Vzz's sign and axis say little.", "The remaining notes are on the crystal's structure and ground state.", "Another structure of this formula, one from Alexandria in space group Cmcm, lies 23 meV per atom below the crystal.", "In its magnetic order, a distortion strains the crystal by up to 0.2% and shifts atoms by up to 0.05 Å, which is averaged out in the structure that is given."]}, "run_times": {"this_property": ["r²SCAN single point with electric field gradients, 2 runs (12 atoms, spin-polarised): 4.7 min (594 k-points) and 8.4 min (1,248 k-points) on 16 vCPUs (Intel Xeon).", "r²SCAN single point (12 atoms, 594 k-points, spin-polarised): 4.2 min on 16 vCPUs (Intel Xeon).", "Together these used 4.6 vCPU-hours."]}}